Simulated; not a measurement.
{"formula": "PbZrO3", "space_group": "Pba2", "property": "orbital make-up of the electronic states", "method": {"name": "r²SCAN, with Löwdin's projections of the states", "program": "our DFT code", "known_error": "In our tests on 61 crystals, our DFT code and VASP agreed within 0.05 eV on a centre and 1 point on a share nine times in ten, but another choice of orbitals often changes a share by 10 to 60% of itself, and typically moves a centre by 0.1 eV, or by 0.3 for an early metal's d and 0.7 for a metal's p."}, "notes": ["Our DFT code projects the states on free atoms' orbitals, made orthogonal by Löwdin's method, and our own script averages over energy, so counts and shares are approximate.", "A shell's centre is the mean energy of the middle 80% of its filled states, over all its element's atoms, and its marks are the means around their 10% and 90% points. Its count includes its share of the bonds, so a formally empty shell has one too.", "What a shell has below the lowest energy that is counted, as in the 2s bands of N, O and F, is left out, so its count can be short.", "Energies are from the valence-band top, and states are counted down to −12 eV, or −17 for Pb 6s. A shell may have gaps between its marks, so its centre is a mean and needn't be a level. Weight in a distant band can pull a mark far out, and the centre too.", "The shares of the highest filled and the lowest empty state are means over any states that are degenerate with them. Those within 0.3 eV can differ, since a flatter band nearby can outweigh that state.", "The rest of the states lies in shells that aren't named, such as most elements' outer s, or in no orbital, as between the atoms. Most metals' empty p shells aren't projected on, so their neighbours' counts and shares take in part of that weight.", "These states are calculated without spin–orbit coupling, which would split Pb 6p.", "The remaining notes are on the crystal's structure and ground state.", "The gap in r²SCAN is typically 20 to 30% too narrow, by our tests.", "With spin–orbit coupling a gap in r²SCAN is usually too narrow, so it needn't be nearer the real one than the gap without."], "values": {"filled_shells": {"Pb 6s": {"electrons_per_atom": 1.8, "centre_eV": -5.46, "lower_mark_eV": -7.0, "upper_mark_eV": -0.7}, "Pb 6p": {"electrons_per_atom": 0.9, "centre_eV": -2.69, "lower_mark_eV": -4.1, "upper_mark_eV": -0.9}, "Zr 4d": {"electrons_per_atom": 1.8, "centre_eV": -3.14, "lower_mark_eV": -5.1, "upper_mark_eV": -1.5}, "O 2p": {"electrons_per_atom": 4.9, "centre_eV": -2.06, "lower_mark_eV": -4.0, "upper_mark_eV": -0.7}}, "shares_within_0.3_eV_of_the_valence_band_top_percent": {"O 2p": 73, "Pb 6s": 20, "Pb 6p": 5, "Zr 4d": 1, "the rest": 2}, "shares_within_0.3_eV_of_the_conduction_band_bottom_percent": {"Pb 6p": 68, "O 2p": 7, "Zr 4d": 5, "Pb 6s": 1, "the rest": 19}, "shares_of_the_highest_filled_state_percent": {"O 2p": 73, "Pb 6s": 21, "Pb 6p": 4, "the rest": 2}, "shares_of_the_lowest_empty_state_percent": {"Pb 6p": 70, "O 2p": 5, "Zr 4d": 4, "the rest": 21}}, "structure": {"cell": {"a": 5.948, "b": 11.8, "c": 4.185}, "sites": [["Pb", "4c", 0.1912, 0.1344, 0], ["Zr", "4c", 0.2386, 0.3781, 0.4515], ["O", "2a", 0, 0, 0.3893], ["O", "2b", 0, 0.5, 0.4171], ["O", "4c", 0.0307, 0.2394, 0.4129], ["O", "4c", 0.2162, 0.8655, 0.9325]], "relaxed_in": "r²SCAN", "starting_structure": "a calculated one from the Materials Project"}, "ground_state": {"method": "r²SCAN", "program": "our DFT code", "energy_above_hull_meV_per_atom": 37, "magnetic_order": "none"}, "notes_on_the_results": {"notes": ["The remaining notes are on the crystal's structure and ground state.", "The crystal's relaxation began in space group Pba2 with 40 atoms in the primitive cell, and ended within 0.03 Å of a smaller cell in that group."]}, "run_times": {"this_property": ["Our DFT code, r²SCAN single point with density of states (20 atoms, 90 k-points, 650-point k-mesh for the density of states): 52 s on 16 vCPUs (AMD EPYC)."]}}